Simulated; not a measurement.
{"material": "amorphous Ge₃₆Si₁₇Sb₁₆Te₃₁", "nominal_atomic_percent": {"Ge": 36.0, "Sb": 16.0, "Si": 17.0, "Te": 31.0}, "how_its_cells_were_made": "A learned potential (a NEP) cooled 6 melts of about 100 atoms (starting temperature 1200 K) at 0.7 K/ps, under 0.3 GPa, and another, PET-MAD, annealed them. VASP, in r²SCAN+rVV10 without spin, then relaxed each glass's atoms and volume at 0 K. The melts were cooled under a load, which was chosen to bring six trial glasses near their measured densities. So fast a quench leaves more disorder than a real glass has, and the composition may really crystallise or unmix.", "cells": 6, "density": {"method": "The volume that VASP's r²SCAN+rVV10 gave after the learned potential's quench.", "known_error": "It was about 4% under the measured density in 32 chalcogenide glasses and films.", "g_per_cm3": 5.09}, "thermal_conductivity": {"method": "Calculated by the harmonic theory of Allen and Feldman, in r²SCAN+rVV10 without spin, by our plane-wave PAW DFT code. That relaxed each cell's atoms again at its volume, to 0.003 eV/Å, and found its force constants by perturbation theory, at 300 eV and Γ. They were interpolated to 4×4×4 wavevectors, with the long-ranged forces of the Born charges. Those forces are left out in cells 1, 4, 5 and 6, and the levels there are smeared by 0.05 eV. A mode's diffusivity sums its couplings to the others by the heat flux, and we gave that sum's delta function a Gaussian's standard deviation of 0.41 to 0.44 meV, which is four spacings of the lower half of the modes. The modes have Bose–Einstein statistics, and the structure is frozen at every temperature. Anharmonicity, the long free paths of sound waves, any electrons' heat and a film's interfaces are left out.", "known_error": "It usually reads low, and it failed its check on changes. For about 35 chalcogenide glasses and films at room temperature, it gave a median of about 0.75 of the measured value, and 0.6 to 1.15 for eight in ten. Most bulk selenides read about 0.7, as did Ge₂Sb₂Te₅, the best-measured film, while one laboratory's films and two Te-rich glasses mostly read high. It followed the changes among bulk Ge–Ga–Se glasses, but among like tellurides it did worse than assuming none. Other temperatures are unchecked, and many such glasses soften or crystallise below 600 K.", "numerical_tests": "In tests on about ten chalcogenide cells, another k-point moved the value at 300 K by up to 4%, and the recommended 500 eV by about 1% at most. Leaving out the Born charges' forces lowered it by 2 to 6%. VASP's force constants, with our own sum, gave 7% more in one cell. Twice the atoms moved GeSe₂'s by −1 ± 3%.", "cautions": ["Some of these results are doubtful; see the notes after them."], "at_300_k_w_per_m_k": 0.163, "its_standard_error_over_the_cells": 0.002, "by_cell_at_300_k_w_per_m_k": {"1": 0.165, "2": 0.162, "3": 0.16, "4": 0.171, "5": 0.157, "6": 0.165}, "thermal_diffusivity_at_300_k_mm2_per_s": 0.124, "by_temperature_w_per_m_k": {"100 K": 0.148, "150 K": 0.157, "200 K": 0.161, "250 K": 0.162, "300 K": 0.163, "400 K": 0.165, "500 K": 0.165, "600 K": 0.165}, "notes_on_the_results": {"cautions": ["In cell 4, halving or doubling the Gaussian changes the value at 300 K by 12%.", "In cell 4, halving or doubling the Gaussian changes the value at 100 K by 14%.", "Cell 6: Its response to a field was very uneven, or off by over 10% by the program's estimate, so it was run again without the field."]}}, "minimum_thermal_conductivity": {"method": "Cahill and Pohl's formula, for comparison, with the speeds of sound from Voigt's averages of VASP's r²SCAN+rVV10 elastic constants. For those a learned potential proposed how the ions follow a strain.", "known_error": "It reads high. For about 35 chalcogenides, the value at 300 K was a median 1.3 times the measured one, and 1.1 to 2.1 for eight in ten. Such cells' Young's moduli average about 14% under the measured ones, so the speeds are probably a little low.", "longitudinal_and_transverse_speeds_km_per_s": [3.06, 1.75], "at_300_k_w_per_m_k": 0.37, "at_high_temperature_w_per_m_k": 0.38}, "thermodynamics": {"method": "Our harmonic sums over the same r²SCAN+rVV10 modes of our DFT code, at constant volume.", "known_error": "They weren't checked against measurements. They leave out anharmonicity, expansion, the glass transition and the configurational entropy.", "heat_capacity_j_per_g_k": {"100 K": 0.187, "150 K": 0.223, "200 K": 0.242, "250 K": 0.253, "300 K": 0.26, "400 K": 0.267, "500 K": 0.271, "600 K": 0.273}, "vibrational_entropy_at_300_k_j_per_k_and_mole_of_atoms": 39.5, "zero_point_energy_mev_per_atom": 29.1}, "vibrations": {"method": "Our sums over the same harmonic r²SCAN+rVV10 modes and Allen–Feldman diffusivities of our DFT code, with the cells pooled. A participation ratio is 1 where all atoms share a mode's energy equally.", "known_error": "They weren't checked against measurements. In four cells of various glasses, VASP's wavenumbers agreed within about 5 cm⁻¹ (root mean square). So small a cell describes the lowest band poorly, and overstates a localised mode's participation ratio.", "columns": ["per cent of the modes", "their mean diffusivity in mm²/s", "per cent of the conductivity at 300 K", "their mean participation ratio at Γ", "per cent of the infrared intensity at Γ, by the Born charges of cells 2 and 3"], "by_wavenumber_per_cm": {"0 to 50": [13.5, 0.335, 38.9, 0.31, 4.9], "50 to 100": [29.1, 0.175, 43.4, 0.4, 16.3], "100 to 150": [13.2, 0.083, 9.2, 0.26, 17.3], "150 to 200": [14.6, 0.045, 5.4, 0.18, 18.9], "200 to 250": [10.9, 0.023, 1.9, 0.11, 10.6], "250 to 300": [5.2, 0.013, 0.5, 0.08, 3.0], "300 to 350": [5.2, 0.009, 0.3, 0.04, 13.3], "350 to 400": [5.1, 0.009, 0.3, 0.04, 12.0], "400 to 450": [1.8, 0.004, 0.0, 0.04, 3.2], "450 to 500": [1.3, 0.003, 0.0, 0.04, 0.6], "500 to 550": [0.1, 0.0, 0.0, 0.03, 0.0]}}, "run_times": ["r²SCAN+rVV10 relaxation, perturbation theory and Allen–Feldman sums in our DFT code, 4 runs (100 atoms): 711 to 778 s each on 16 vCPUs (AMD EPYC).", "r²SCAN+rVV10 relaxation, perturbation theory with a field and Allen–Feldman sums in our DFT code, 3 runs (100 atoms): 844 to 905 s each on 16 vCPUs (AMD EPYC)."]}